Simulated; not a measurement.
{"material": "amorphous Ti₉₀Ge₁₀ oxide", "nominal_atomic_percent": {"Ge": 3.33, "O": 66.67, "Ti": 30.0}, "how_its_cells_were_made": "The learned potential PET-MAD-S 1.6 cooled 6 melts of about 100 atoms (starting temperature 2700 to 3300 K) at 60 to 73 K/ps, with its pressure corrected to DFT's, to 45% of their starting temperature, and then to 300 K in a few ps. VASP, in r²SCAN+rVV10 without spin, then relaxed each glass's atoms and volume at 0 K. Springs kept the hot anions from pairing. So fast a quench leaves more disorder than a real glass has, and the composition may really crystallise or unmix.", "cell": "Number 5 of 6. One cell's values scatter about the glass's.", "atoms_in_the_cell": {"Ge": 4, "O": 68, "Ti": 30}, "structure": {"method": "A learned potential's quench, last relaxed in r²SCAN+rVV10 by our DFT code.", "cubic_cell_side_angstrom": 10.447, "positions_angstrom": {"Ge": [[7.49, 9.82, 5.87], [3.22, 9.38, 8.76], [0.67, 5.73, 6.87], [1.33, 10.03, 4.16]], "O": [[6.29, 5.09, 8.19], [6.9, 3.49, 6.08], [2.61, 9.84, 0.03], [9.98, 9.49, 1.3], [1.59, 5.71, 8.48], [9.46, 9.09, 9.36], [3.06, 5.86, 0.91], [3.35, 2.93, 3.66], [4.56, 1.27, 5.55], [6.22, 2.79, 3.67], [8.82, 1.07, 0.68], [6.5, 0.3, 0.01], [0.85, 3.04, 9.69], [4.9, 4.94, 4.6], [0.78, 7.6, 3.01], [1.47, 8.9, 5.52], [6.84, 9.07, 4.47], [3.67, 9.32, 6.97], [4.9, 4.39, 2.02], [4.97, 0.04, 3.12], [0.86, 3.95, 7.16], [1.36, 3.73, 4.73], [4.0, 7.83, 9.24], [10.09, 9.96, 3.67], [8.82, 1.13, 8.39], [8.94, 8.99, 6.35], [3.78, 5.08, 9.22], [6.29, 9.58, 7.14], [8.07, 4.37, 3.65], [10.12, 7.18, 7.47], [1.29, 7.46, 0.32], [5.84, 3.3, 10.33], [9.73, 5.47, 5.78], [2.5, 3.36, 1.3], [8.1, 1.09, 3.33], [8.54, 5.98, 9.8], [4.76, 6.78, 6.96], [4.76, 8.54, 1.57], [7.43, 7.24, 7.59], [1.09, 1.46, 1.85], [2.15, 6.27, 5.95], [3.42, 2.71, 9.52], [6.07, 1.81, 8.08], [8.93, 3.57, 0.54], [6.96, 6.01, 5.48], [1.47, 1.3, 4.5], [7.29, 4.96, 1.44], [3.76, 4.23, 6.67], [1.52, 8.87, 8.43], [0.61, 0.7, 9.87], [0.36, 0.52, 6.78], [7.18, 8.15, 9.9], [9.04, 6.56, 1.78], [5.94, 6.08, 10.35], [4.24, 0.36, 8.78], [2.72, 5.74, 3.46], [6.26, 6.77, 2.78], [9.32, 2.54, 5.91], [0.58, 4.76, 2.23], [8.84, 7.51, 4.26], [2.42, 9.67, 2.86], [4.26, 8.02, 4.46], [7.31, 1.09, 5.79], [7.64, 8.77, 1.83], [2.33, 2.11, 7.21], [4.08, 1.27, 0.94], [9.84, 2.75, 3.09], [8.35, 3.51, 8.67]], "Ti": [[3.75, 10.0, 1.68], [0.68, 9.29, 10.34], [5.78, 4.87, 6.34], [8.0, 9.73, 0.27], [4.76, 1.75, 3.84], [9.12, 4.52, 2.1], [6.16, 4.82, 3.18], [2.6, 3.8, 8.08], [9.62, 0.95, 2.39], [8.12, 2.59, 4.42], [3.03, 4.62, 4.85], [4.0, 4.18, 0.46], [5.14, 0.52, 7.09], [7.92, 2.3, 7.31], [8.74, 7.42, 8.81], [1.64, 6.27, 2.14], [5.8, 6.85, 8.59], [2.63, 6.58, 9.71], [5.59, 8.52, 3.3], [2.0, 1.86, 0.11], [0.3, 9.28, 6.96], [9.53, 8.13, 2.77], [1.49, 2.97, 2.92], [0.91, 2.29, 6.1], [5.3, 1.55, 9.93], [8.52, 6.81, 5.87], [7.2, 6.91, 1.12], [3.47, 7.73, 6.01], [7.29, 4.47, 9.96], [9.6, 2.18, 9.73]]}}, "density": {"method": "The volume that VASP's r²SCAN+rVV10 gave after the learned potential's quench.", "known_error": "It was 4% from the measured density (root mean square) in 45 oxide glasses and dense films.", "g_per_cm3": 4.1}, "thermal_conductivity": {"method": "Calculated by the harmonic theory of Allen and Feldman, in r²SCAN+rVV10 without spin, by our plane-wave PAW DFT code. That relaxed the cell's atoms again at its volume, to 0.003 eV/Å, and found its force constants by perturbation theory, at 500 eV and Γ. They were interpolated to 4×4×4 wavevectors, with the long-ranged forces of the Born charges. A mode's diffusivity sums its couplings to the others by the heat flux, and we gave that sum's delta function a Gaussian's standard deviation of 1.2 meV, which is four spacings of the lower half of the modes. The modes have Bose–Einstein statistics, and the structure is frozen at every temperature. Anharmonicity, the long free paths of sound waves, any electrons' heat and a film's interfaces are left out.", "known_error": "It usually reads low, and it failed its check on films. For about 55 bulk oxide glasses at room temperature, it gave a median 0.8 of the measured value, and 0.65 to 1.1 for eight in ten. About a quarter of those were measured as diffusivities, which we multiplied by our own heat capacities. For 19 oxide and nitride films the median was 0.8 too, but that range was 0.5 to 1.6, and it predicted the changes between one laboratory's films no better than assuming none. In–Zn and In–Ga–Zn oxides read 0.45 to 0.75, and no oxide of Hf or Zr could be checked. Other temperatures are nearly unchecked, and the cold values can be much lower still, as Si₃N₄'s was at 100 K.", "at_300_k_w_per_m_k": 1.23, "along_x_y_and_z_at_300_k_w_per_m_k": [1.24, 1.18, 1.25], "by_temperature_w_per_m_k": {"100 K": 0.546, "150 K": 0.805, "200 K": 0.993, "250 K": 1.13, "300 K": 1.23, "400 K": 1.35, "500 K": 1.42, "600 K": 1.46}}, "dielectric_response": {"method": "Perturbation theory in r²SCAN+rVV10 by our DFT code, on a shifted 2×2×2 mesh, with the ions' part from the harmonic modes at Γ. One soft mode can dominate that part in a cell.", "known_error": "These weren't themselves checked against measurements. In 356 oxide cells both constants were a median 2% above those of a method in VASP, whose static constant erred by about 25% against measured oxides. That one was 1.6 to 1.8 times too high for five of nine films with much La or Zr, and only 0.4 to 0.6 of the four highest measured constants, those of Nb₂O₅, SrTa₂O₆, LaLuO₃ and a bismuth borate.", "electronic_dielectric_constant": 5.46, "static_dielectric_constant": 28.0, "mean_born_charges_e": {"Ge": 4.15, "O": -2.54, "Ti": 5.21}}, "run_times": ["r²SCAN+rVV10 relaxation, perturbation theory with a field and Allen–Feldman sums in our DFT code (102 atoms): 521 s on 16 vCPUs (AMD EPYC)."]}